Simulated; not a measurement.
{"formula": "KBiIn2Cl6", "space_group": "R3", "property": "refractive index and optical absorption", "method": {"name": "r²SCAN with spin–orbit coupling, by independent particles, with the shift that would give HSE06's gap without the coupling, and without excitons, local fields or phonons", "program": "dft", "known_error": "In our tests it missed 15 measured gaps of compounds of Tl, Pb or Bi by 0.4 eV on average, mostly too low, and eight refractive indices were 4% too high."}, "notes": ["Each transition is smeared by 0.1 eV, which limits how well an onset is placed.", "The remaining notes are on the crystal's structure and ground state.", "Without spin–orbit coupling, the gap in r²SCAN+rVV10 of a compound of Pb, Bi or Po can be far wider than the real one, as it is in PbTe and Bi₂Te₃.", "With spin–orbit coupling a gap in r²SCAN+rVV10 is usually too narrow, so it needn't be nearer the real one than the gap without."], "caution": "The crystal's structure or ground state is in some doubt; see the notes after the results.", "values": {"refractive_index_at_long_wavelengths": 2.02, "electronic_permittivity": 4.06, "refractive_index_at_589_nm": 2.12, "refractive_index_at_589_nm_by_polarisation": {"across c": 2.12, "along c": 2.1}, "birefringence_at_long_wavelengths": 0.017, "birefringence_at_589_nm": 0.018, "abbe_number": 12, "onset_of_direct_absorption_at_1_per_μm_eV": 2.94, "onset_above_band_gap_eV": 0.07, "onset_of_direct_absorption_at_10_per_μm_eV": 3.85, "direct_absorption_at_589_nm_per_μm": 0, "efficiency_of_an_ideal_solar_cell_0.5_μm_thick_by_direct_absorption_percent": 4.9}, "structure": {"cell": {"a": 7.958, "c": 17.034}, "sites": [["K", "3a", 0, 0, 0], ["Bi", "3a", 0, 0, 0.4775], ["In", "3a", 0, 0, 0.2418], ["In", "3a", 0, 0, 0.758], ["Cl", "9b", -0.0031, 0.4032, 0.2174], ["Cl", "9b", 0.0861, 0.6834, 0.0403]], "relaxed_in": "r²SCAN+rVV10", "starting_structure": "a calculated one from the Alexandria database"}, "ground_state": {"method": "r²SCAN+rVV10", "program": "dft", "energy_above_hull_meV_per_atom": 129, "magnetic_order": "none"}, "notes_on_the_results": {"notes": ["Every transition is moved up by 0.47 eV, which without the coupling would make the least direct gap 3.47 eV, as in HSE06. The coupling narrows r²SCAN's least direct gap by 0.61 eV, to 2.39 eV, which the shift makes 2.87 eV. It narrows r²SCAN's band gap by 0.61 eV, and the same change turns the 3.47 eV in HSE06 into 2.86 eV.", "Some polarisation reaches 1 per μm at 2.90 eV, and at 3.01 eV all of them do, a spread of 0.10 eV. By axis, it is first reached at 2.90 eV across c and 3.01 eV along c.", "Up to 10 eV, the mean ε₂, smoothed by 0.1 eV, has peaks of 0.64 at 3.3 eV, 3.1 at 4.0 eV, 5.8 at 5.4 eV and 6.2 at 6.2 eV.", "Sunlight (AM1.5G) offers 2.7 mA/cm² above the band gap of 2.86 eV, of which a film 500 nm thick on a mirror, with no reflection at its front, absorbs 2.1. With only the radiative loss of a perfect absorber with that gap, a film's efficiency would be 4.9%.", "Without the coupling, by the same functional and shift, absorption would reach 1 per μm at 3.63 eV, which is 0.16 eV above its band gap of 3.47 eV; the index at 589 nm would be 2.07; the Abbe number would be 16.7; a film's efficiency would be 0.9%.", "The remaining notes are on the crystal's structure and ground state.", "The crystal's relaxation moved far from the starting structure."]}, "run_times": {"this_property": ["r²SCAN single point, 2 runs (10 atoms): 10 s (50 k-points) and 19 s (5×5×5 k-mesh) on 4 vCPUs (Intel Xeon).", "r²SCAN single point with band energies, 2 runs (10 atoms, 50 k-points): 10 s (bands at 3 k-points) and 29 s (bands at 47 k-points) on 4 vCPUs (Intel Xeon).", "HSE06 single point with band energies (10 atoms, 50 k-points, bands at 2 k-points): 44 s on 16 vCPUs (Intel Xeon).", "r²SCAN+SOC single point with band energies (10 atoms, 50 k-points, with a search for the band edges over many further k-points): 10 s on 16 vCPUs (AMD EPYC).", "r²SCAN+SOC single point with independent-particle optics (10 atoms, 4×4×4 k-mesh, 12×12×12 k-mesh for the optics, 202 bands): 4.7 min on 16 vCPUs (AMD EPYC).", "r²SCAN single point with independent-particle optics (10 atoms, 4×4×4 k-mesh, 12×12×12 k-mesh for the optics, 101 bands): 73 s on 16 vCPUs (Intel Xeon).", "r²SCAN single point with independent-particle optics (10 atoms, 4×4×4 k-mesh, 101 bands, k·p interpolation between the k-points): 35 s on 4 vCPUs (Intel Xeon).", "Together these used 1.9 vCPU-hours."]}}